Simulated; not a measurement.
{"formula": "RbKPS4", "space_group": "P2_1/m", "property": "relaxed structure and formation energy", "method": {"name": "r²SCAN+rVV10", "program": "dft"}, "notes": ["A learned potential took the relaxation's first steps, and DFT finished it. No distortion of lower symmetry was looked for, except any that an order of spins or orbitals brings, so the crystal may be unstable against one.", "The hull is built from a list of measured and predicted phases of these elements, in the same method. Most of those were relaxed by a learned potential and then loosely by DFT, which in a few left the potential's cell as it was.", "The states at the Fermi level are averaged over about 0.1 eV.", "A label such as S1 counts that element's sites, in the structure's order.", "The formation energy is relative to bcc Rb, bcc K, black P (measured enthalpies usually start from red P or else from white P, which lies higher) and orthorhombic S₈.", "Our list of phases has no other structure of this formula, so none was compared."], "structure": {"cell": {"a": 6.906, "b": 5.629, "c": 11.105, "beta": 98.53}, "sites": [["Rb", "2e", 0.25, 0.25, 0.4177], ["K", "2e", 0.2273, 0.25, 0.9641], ["P", "2e", 0.6856, 0.25, 0.2537], ["S", "2e", 0.7688, 0.25, 0.434], ["S", "2e", 0.9141, 0.25, 0.1597], ["S", "4f", 0.4785, 0.5096, 0.1981]], "relaxed_in": "r²SCAN+rVV10", "before_relaxation": {"source": "a calculated one from the Alexandria database", "space_group": "P2_1/m", "cell": {"a": 7.155, "b": 5.605, "c": 11.543, "beta": 97.39}, "sites": [["Rb", "2e", 0.2408, 0.25, 0.4114], ["K", "2e", 0.2396, 0.25, 0.9697], ["P", "2e", 0.6873, 0.25, 0.2539], ["S", "2e", 0.7642, 0.25, 0.4275], ["S", "2e", 0.9088, 0.25, 0.1608], ["S", "4f", 0.4845, 0.5087, 0.2001]]}}, "values": {"formation_energy_eV_per_atom": -0.884, "energy_above_hull_meV_per_atom": 102, "cohesive_energy_eV_per_atom": 3.4, "band_gap_eV": 0.0, "states_at_fermi_level_per_eV_per_atom": 0.07, "unenhanced_sommerfeld_coefficient_mJ_per_K2_per_mol_of_atoms": 0.16, "density_g_per_cm3": 2.21, "volume_Å3_per_atom": 30.49, "magnetic_order": "none", "dimensions_of_bonding": 3, "is_polar": false, "nearest_neighbours_Å": {"P–S": 2.0, "K–S": 3.21, "Rb–S": 3.27}, "neighbours": {"Rb": "7 S at 3.27 to 3.56 Å", "K": "7 S at 3.21 to 3.28 Å", "P": "4 S (1 at 2.00, 1 at 2.02 and 2 at 2.07 Å)", "S1": "1 P at 2.00 Å and 4 Rb (2 at 3.27, 1 at 3.35 and 1 at 3.56 Å)", "S2": "1 P at 2.02 Å, 3 K (2 at 3.22 and 1 at 3.28 Å) and 1 Rb at 3.41 Å", "S3": "1 P at 2.07 Å, 2 K at 3.21 and 3.25 Å and 1 Rb at 3.42 Å"}, "shortest_distances_of_other_pairs_Å": {"Rb–P": 3.74}, "lowest_mixture_of_other_formulas": [{"formula": "Rb4P2S9", "space_group": "C2/c", "share_of_atoms": 0.429, "formation_energy_eV_per_atom": -0.937, "structure_is_by_analogy": true}, {"formula": "K3PS4", "space_group": "Pnma", "share_of_atoms": 0.229, "formation_energy_eV_per_atom": -1.195, "structure_is_from": "the Materials Project"}, {"formula": "K2PS4", "space_group": "P2_1/c", "share_of_atoms": 0.2, "formation_energy_eV_per_atom": -0.973, "structure_is_by_analogy": true}, {"formula": "Rb2P2S6", "space_group": "Immm", "share_of_atoms": 0.143, "formation_energy_eV_per_atom": -0.821, "structure_is_from": "the Materials Project"}], "energy_above_that_mixture_meV_per_atom": 102}, "notes_on_the_results": {"notes": ["Weak moments appear on a coarse mesh of k-points, but not on the finest."], "on_the_method": {"known_error": "On compounds with a large volume per atom in our tests, it missed measured formation enthalpies by 0.06 eV per atom and volumes by 1.7% on average. Its competing phases and elements may have used any of our builds. Put on one zero, their energies agreed within 0.13 meV per atom in nine of ten, but about one magnetic run in fifty ended in another state."}}, "run_times": {"relaxation_and_ground_state": ["The learned potential PET-MAD, first guess at the structure, which DFT may not use (14 atoms): 11 s on 4 vCPUs (AMD EPYC).", "r²SCAN+rVV10 single point (14 atoms, 24 k-points, spin-polarised): 28 s on 4 vCPUs (Intel Xeon).", "r²SCAN+rVV10 single point, 6 runs (14 atoms): from 7 s (80 k-points, light settings) to 32 s (210 k-points) on 16 vCPUs (Intel Xeon), summing to 1.8 min.", "r²SCAN+rVV10 relaxation, 2 runs (14 atoms): 25 s (96 k-points, spin-polarised, 8 steps) and 28 s (210 k-points, 7 steps) on 16 vCPUs.", "r²SCAN+rVV10 single point with band energies (14 atoms, 120 k-points, bands at 168 k-points): 18 s on 16 vCPUs (Intel Xeon).", "Together these used 51 vCPU-minutes."]}}